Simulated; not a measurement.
{"property": "how strain changes a hop's barrier", "host": "polar orthorhombic HfO2", "formula": "HfO2", "defect": "an interstitial Si", "symbol": "Si_i", "method": "Plane-wave PAW DFT, in a supercell of 144 sites with one k-point away from Γ, Gaussian smearing of 0.01 eV and no symmetry, at 0 K and without vibrations, dispersion or spin–orbit coupling. The starts are the lowest form and the highest saddle of the lowest path for long-range travel that a search with elastic bands had found in r²SCAN, without strain and with an older build. r²SCAN relaxed the atoms to 0.005 eV/Å without strain, and to 0.01 at each strain of the series. The saddle, to twice those forces, came from a minimum-mode search that tested its curvature and order once but not its ends, and was mostly followed by relaxations across that mode and our own Newton steps along it. HSE06 and PBEsol each moved the atoms again, without strain. Each method has its own lattice and elastic constants, and its cutoff's middle is 570 eV in r²SCAN, 510 eV in HSE06 and 510 eV in PBEsol. Each relaxed cell was searched for lower electronic states. A strained one starts from the unstrained structure and magnetic order, so another form may come lower under strain. Dipoles come from the stress less the perfect supercell's, averaged over the defect's own symmetry. Charged formation energies have Kumagai and Oba's correction, with r²SCAN's static permittivity and its slope in the strain. Their dipoles take the band edge's own slope, in place of the program's estimated offset. A barrier is a plain difference of energies.", "known_error": "This kind missed its check against measurements. The main methods missed five measured migration volumes, all small, by 93% of their mean size on average. Only one was in a host with a gap, germanium, where r²SCAN has the right sign but over twice the size. No saddle's anisotropy was checked. A migration volume can depend on the supercell's size, mostly in oxides and Ge. In r²SCAN a larger supercell changed 13 of 77 migration volumes by over 10% and 0.5 Å³, with a median of 19% among those. Ten of them were among the 32 in oxides, and two among the five in Ge.", "definitions": "Strain and stress are positive in tension. The conventional cell's a lies along x and its b in the plane of x and y, and tensors are listed as xx, yy, zz, yz, xz and xy. The elastic dipole is minus the formation energy's slope in the strain, with the atoms' chemical potentials fixed. The relaxation volume is that energy's slope in the pressure, where 1 Å³ is 6.24 meV/GPa. It's the crystal's change of volume at a fixed number of sites. An atom's listed neighbours are only its nearest, and may leave out bonds that are over about a tenth longer. A charged defect's values depend on where its electrons go, and have the Fermi level tied to the valence band's top unless they name the conduction band. Where a strain splits either edge, dipoles and slopes take its mean. The barrier is the saddle's energy over the lowest form's, which needn't lie beside it, and leaves out the defect's formation. The migration dipole is the saddle's less the mean over the lowest form's orientations, and a positive migration volume means that pressure raises the barrier. Under biaxial strain the crystal is a film on the named plane with a free face, and under uniaxial stress a bar along the named direction with free sides, both by linear elasticity.", "notes": ["Another saddle on the path lay within 0.15 eV of this one, and could become the highest under strain.", "This charge needn't be the stable one at a given Fermi level.", "The series changes the barrier by more than the margin at which the search met another form. No such rival was strained, so at the larger strains this needn't be the barrier to travel.", "Without strain, one such path runs only along one line, or any equivalent one, and the search found none as low that spreads further."], "host_crystal": {"space_group": "Pca2_1", "a_b_c_Å": {"r²SCAN": [5.246, 5.03, 5.059], "HSE06": [5.245, 5.034, 5.061], "PBEsol": [5.228, 5.018, 5.042]}, "volume_per_atom_Å3": {"r²SCAN": 11.12, "HSE06": 11.14, "PBEsol": 11.02}, "bulk_modulus_GPa": {"r²SCAN": 223, "HSE06": 222, "PBEsol": 222}, "elastic_constants_in_r²SCAN_GPa": {"C11": 391, "C12": 149, "C13": 112, "C22": 419, "C23": 134, "C33": 411, "C44": 98, "C55": 94, "C66": 138}, "band_gap_eV": {"r²SCAN": 4.94, "HSE06": 6.09, "PBEsol": 4.34}, "gap_under_pressure_meV_per_GPa": {"r²SCAN": 11.1, "HSE06": 8.8, "PBEsol": 11.4}}, "lowest_form": {"charge": 4, "net_spin_μB": 0, "structure_in_r²SCAN": {"point_group_within_0.1_Å": "1", "in_words": "One Si lies between the sites, with 6 O at 1.72 to 1.88 Å. The host's other largest moves are O by 0.87 Å, Hf by 0.46 Å, Hf by 0.44 Å and O by 0.43 Å.", "nearest_atoms_Å": ["Si 0.00 0.00 0.00", "O 1.22 0.82 -0.90", "O -0.39 -1.11 -1.32", "O -1.09 -1.03 0.94", "O 1.24 -1.01 0.78", "O -0.03 1.25 1.28", "O -1.22 1.20 -0.78", "Hf -2.65 -0.18 -0.18", "Hf 0.76 -0.02 2.70", "O -1.08 1.28 3.84"]}, "Bader_charges_and_volumes_in_r²SCAN": "Si +3.32 e and 2.4 Å³; the perfect host's Hf +2.74 e and 9.8 Å³; the perfect host's O -1.37 e and 11.8 Å³", "elastic_dipole_eV": {"r²SCAN": [43.3, 11.7, 18.9, 3.6, 6.5, -1.6], "HSE06": [44.4, 11.3, 19.7, 3.6, 6.3, -1.6], "PBEsol": [39.0, 11.0, 17.1, 3.2, 6.7, -1.4]}, "relaxation_volume_Å3": {"r²SCAN": 18.3, "HSE06": 19.1, "PBEsol": 16.2}, "relaxation_volume_with_the_Fermi_level_at_the_conduction_band_Å3": {"r²SCAN": 25.5, "HSE06": 24.8, "PBEsol": 23.6}}, "saddle": {"charge": 4, "net_spin_μB": 0, "structure_in_r²SCAN": {"point_group_within_0.1_Å": "1", "in_words": "One Si lies between the sites, with 4 O at 1.61 to 1.77 Å. The host's other largest moves are O by 0.92 Å, O by 0.61 Å, Hf by 0.53 Å and Hf by 0.50 Å.", "nearest_atoms_Å": ["Si 0.00 0.00 0.00", "O 1.46 0.43 0.53", "O -1.16 1.06 0.43", "O -0.18 -1.50 -0.64", "O 0.14 0.82 -1.56", "O -0.40 -1.11 1.66", "Hf 1.27 -0.84 -2.12", "Hf -2.36 -0.60 1.06"]}, "Bader_charges_and_volumes_in_r²SCAN": "Si +3.28 e and 2.6 Å³", "elastic_dipole_eV": {"r²SCAN": [33.0, 7.3, 21.9, 10.3, -9.6, 2.3], "HSE06": [33.9, 7.5, 23.5, 10.1, -9.9, 2.2], "PBEsol": [32.0, 6.8, 19.3, 9.7, -8.5, 2.0]}, "relaxation_volume_Å3": {"r²SCAN": 15.5, "HSE06": 16.5, "PBEsol": 14.2}, "relaxation_volume_with_the_Fermi_level_at_the_conduction_band_Å3": {"r²SCAN": 22.6, "HSE06": 22.1, "PBEsol": 21.5}}, "hop": {"largest_moves_between_its_ends": "Si by (-0.1, 0.4, -1.4) Å", "barrier_eV": {"r²SCAN": 1.85, "HSE06": 2.0, "PBEsol": 1.85}, "migration_dipole_eV": {"r²SCAN": [-10.3, -4.5, 3.0, 10.3, -9.6, 2.3], "HSE06": [-10.5, -3.8, 3.8, 10.1, -9.9, 2.2], "PBEsol": [-7.0, -4.2, 2.1, 9.7, -8.5, 2.0]}, "migration_volume_Å3": {"r²SCAN": -2.8, "HSE06": -2.7, "PBEsol": -2.0}, "slopes_of_the_barrier": {"meV_per_%_of_biaxial_strain": {"(0 0 1)": {"r²SCAN": 165, "HSE06": 165, "PBEsol": 126}}, "meV_per_%_of_strain_under_uniaxial_stress": {"[1 0 0]": {"r²SCAN": 95, "HSE06": 100, "PBEsol": 60}}}, "classical_rates_with_an_assumed_prefactor_of_1e13_per_s": {"at_400_°C": {"log10_of_hops_per_s": {"r²SCAN": -0.9, "HSE06": -2.0, "PBEsol": -0.8}, "factor_at_1_GPa_of_pressure": {"r²SCAN": 1.4, "HSE06": 1.3, "PBEsol": 1.2}, "range_of_the_methods_in_decades": 1.2}}}, "agreement_of_the_methods": "Each of the defect's volumes and slopes has 3 methods. Of the 7 that aren't close to zero, they agree on every sign, and their range is a median 15% of the largest size.", "series_in_r²SCAN": {"hydrostatic_pressure": {"volume_change_%": [-1.5, 0.0, 1.5], "pressure_GPa": [3.49, 0.0, -3.19], "lowest_form": {"mean_distance_from_Si_to_its_6_nearest_O_Å": [1.782, 1.784, 1.787]}, "saddle": {"mean_distance_from_Si_to_its_4_nearest_O_Å": [1.662, 1.662, 1.662]}, "barrier_eV": [1.79, 1.85, 1.912]}, "biaxial_strain_on_(0 0 1)": {"strain_%": [-2.0, -1.0, 0.0, 1.0, 2.0], "stress_GPa": [-10.48, -5.03, 0.0, 4.53, 8.4], "volume_change_per_unit_strain": 1.4, "lowest_form": {"mean_distance_from_Si_to_its_6_nearest_O_Å": [1.78, 1.782, 1.784, 1.787, 1.789]}, "saddle": {"mean_distance_from_Si_to_its_4_nearest_O_Å": [1.656, 1.658, 1.662, 1.665, 1.667]}, "barrier_eV": [1.553, 1.695, 1.85, 2.027, 2.218]}, "uniaxial_stress_along_[1 0 0]": {"strain_%": [-1.0, 0.0, 1.0], "stress_GPa": [-3.38, 0.0, 3.15], "volume_change_per_unit_strain": 0.52, "lowest_form": {"mean_distance_from_Si_to_its_6_nearest_O_Å": [1.785, 1.784, 1.784]}, "saddle": {"mean_distance_from_Si_to_its_4_nearest_O_Å": [1.66, 1.662, 1.664]}, "barrier_eV": [1.764, 1.85, 1.954]}}, "run_times": ["r²SCAN relaxation and search for lower states of the perfect supercell, in the DFT code (144 atoms): 171 s on 16 vCPUs (AMD EPYC).", "r²SCAN relaxation and search for lower states, in the DFT code (145 atoms): 182 s on 16 vCPUs (AMD EPYC).", "r²SCAN relaxations and searches for lower states under strain of the perfect supercell, in the DFT code, 3 runs (144 atoms): 252 to 462 s each on 16 vCPUs (AMD EPYC).", "r²SCAN relaxations and searches for lower states under strain, in the DFT code (145 atoms): 1,770 s on 16 vCPUs (AMD EPYC).", "r²SCAN saddle search and search for lower states, in the DFT code (145 atoms): 917 s on 16 vCPUs (AMD EPYC).", "r²SCAN saddle searches and searches for lower states under strain, in the DFT code (145 atoms): 1,995 s on 16 vCPUs (AMD EPYC).", "HSE06 relaxation and search for lower states of the perfect supercell, in the DFT code (144 atoms): 43 s on one H200.", "HSE06 relaxation and search for lower states, in the DFT code (145 atoms): 43 s on one H200.", "HSE06 saddle search and search for lower states, in the DFT code (145 atoms): 56 s on one H200.", "PBEsol relaxation and search for lower states of the perfect supercell, in the DFT code (144 atoms): 105 s on 8 vCPUs (AMD EPYC).", "PBEsol relaxation and search for lower states, in the DFT code (145 atoms): 170 s on 8 vCPUs (AMD EPYC).", "PBEsol saddle search and search for lower states, in the DFT code (145 atoms): 252 s on 8 vCPUs (AMD EPYC)."]}